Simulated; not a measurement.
{"formula": "Li2HfN2", "space_group": "P-3m1", "property": "Bader charges", "method": {"name": "r²SCAN, with Bader's analysis of the density", "program": "our DFT code", "known_error": "In our tests on over 100 crystals, our DFT code's and VASP's mean charges of an element differed by 0.01 e in the median, and by about 0.3 e at most, in perchlorates, where our DFT code's match a calculation with all the electrons."}, "notes": ["A Bader charge is not an oxidation state: in a salt it's usually smaller, and in an alloy it also counts how the atoms share the space.", "Our own script averages the atoms' charges, and gives any maximum of the density on a bond between two like atoms of a non-metal or metalloid to those atoms.", "The values leave out spin–orbit coupling.", "The remaining notes are on the crystal's structure and ground state.", "The gap in r²SCAN is typically 20 to 30% too narrow, by our tests."], "structure": {"cell": {"a": 3.244, "c": 5.423}, "sites": [["Li", "2d", "1/3", "2/3", 0.3835], ["Hf", "1a", 0, 0, 0], ["N", "2d", "1/3", "2/3", 0.7784]], "relaxed_in": "r²SCAN", "starting_structure": "a calculated one from the Materials Project"}, "values": {"mean_charges_e": {"Li": 0.85, "Hf": 2.36, "N": -2.03}, "mean_basin_volumes_Å3": {"Li": 2.9, "Hf": 10.5, "N": 16.5}}, "ground_state": {"method": "r²SCAN", "program": "our DFT code", "energy_above_hull_meV_per_atom": 0, "magnetic_order": "none"}, "run_times": {"this_property": ["Our DFT code, r²SCAN single point with Bader charges (5 atoms, 972 k-points): 7 s on 4 vCPUs (Intel Xeon)."]}}